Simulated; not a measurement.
{"formula": "Ti2WO6", "space_group": "C2/m", "property": "quasiparticle band gap", "method": {"name": "G₀W₀ from r²SCAN, without phonons or spin–orbit coupling", "program": "VASP 6.6.1", "known_error": "We have no test on such magnets, and in our tests on 16 magnetic insulators of 3d metals, G₀W₀ from r²SCAN missed the measured gap, mostly an optical one, by 0.35 eV on average and by 1.1 at worst, and was usually too narrow, but in one more, which r²SCAN leaves nearly without a gap, it was 2.3 eV too narrow."}, "notes": ["The remaining notes are on the crystal's structure and ground state.", "The gap in r²SCAN+U may be too narrow, but a U on Mo or W can also open a gap in a crystal that is really a metal.", "The magnetic orders were compared without spin–orbit coupling, which is strong on W, and can change which is lowest.", "r²SCAN+U can choose the wrong magnetic order, or give one to a crystal that really has none.", "With a U, an order of the d orbitals can distort a crystal far more than it really does."], "values": {"band_gap_eV": null}, "structure": {"cell": {"a": 5.029, "b": 8.639, "c": 4.423, "beta": 90.74}, "sites": [["Ti", "4g", 0, 0.3354, 0], ["W", "2c", 0, 0, 0.5], ["O", "4i", 0.3442, 0, 0.2352], ["O", "8j", 0.166, 0.1675, 0.7626]], "relaxed_in": "r²SCAN+U (U = 1.4 eV on Ti and 3 eV on W)", "starting_structure": "a calculated one from the Alexandria database"}, "ground_state": {"method": "r²SCAN+U", "program": "our DFT code", "energy_above_hull_meV_per_atom": 56, "band_gap_eV": 0.43, "band_gap_with_spin_orbit_eV": 0.55, "magnetic_order": "ferromagnetic"}, "notes_on_the_results": {"notes": ["G₀W₀ gives no result, since VASP's run in r²SCAN ended with no gap, and so would screen the crystal as a metal.", "The remaining notes are on the crystal's structure and ground state.", "The crystal's structure is within 0.1 Å of space group P-31m.", "The crystal's relaxation began in space group P-31m with 9 atoms in the primitive cell, and didn't keep that symmetry.", "The gap depends on the magnetic order: on the k-points of the final runs in r²SCAN+U, an order with opposed spins at +1.7 meV per W has a gap about 0.5 eV wider than the given order's."]}, "run_times": {"this_property": ["VASP, ground state for G₀W₀, unfinished (9 atoms, 2×2×2 k-mesh): 62 s on 16 vCPUs (AMD EPYC)."]}}